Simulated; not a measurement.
{"formula": "La6InSb2Te3", "space_group": "C2/m", "property": "plasma frequency and Fermi velocity", "method": {"name": "r²SCAN+rVV10", "program": "The DFT code and BoltzTraP2 26.3.1", "known_error": "In our tests on 28 metals, its plasma frequencies missed the measured ones by 13% in the median and were mostly too high, most of all in the magnets Fe and FeSn, at 1.7 and 2.6 times the measured."}, "notes": ["BoltzTraP2 interpolated the bands from 168 irreducible k-points. The sums over the Fermi surface are at 300 K, without spin–orbit coupling. The plasma frequency is Drude's, unscreened. All electrons are taken to have one mean free path λ, which isn't calculated. Correlations that make electrons heavier are left out."], "values": {"plasma_frequency_eV": 2.3, "rms_fermi_velocity_1e5_m_per_s": 4.25, "resistivity_times_mean_free_path_1e-16_ohm_m2": 42.4, "lowest_plasma_frequency_eV": 2.05, "highest_plasma_frequency_eV": 2.45, "resistivity_times_mean_free_path_along_best_axis_1e-16_ohm_m2": 38.2, "resistivity_times_mean_free_path_along_worst_axis_1e-16_ohm_m2": 51.9}, "structure": {"cell": {"a": 20.092, "b": 4.561, "c": 9.288, "beta": 103.29}, "sites": [["La", "4i", 0.164, 0, 0.0873], ["La", "4i", 0.1686, 0, 0.5782], ["La", "4i", 0.4987, 0, 0.7528], ["In", "2a", 0, 0, 0], ["Sb", "4i", 0.3328, 0, 0.6652], ["Te", "2c", 0, 0, 0.5], ["Te", "4i", 0.3318, 0, 0.1672]], "relaxed_in": "r²SCAN+rVV10", "starting_structure": "a calculated one from the Alexandria database"}, "ground_state": {"method": "r²SCAN+rVV10", "program": "dft", "energy_above_hull_meV_per_atom": 32, "magnetic_order": "none"}, "notes_on_the_results": {"notes": ["The plasma frequency is 2.45 eV along b, 2.40 at 26° from [101] and 2.05 at 15° from [10−1], with a root mean square of 2.30. On their own k-mesh, these sums have 0.39 states per eV and atom at the Fermi level.", "The resistivity times λ is 38.2 × 10⁻¹⁶ Ω m² along b, 39.6 at 25° from the normal to the ab plane and 51.9 at 3° from [10−1], with a harmonic mean of 42.4."]}, "run_times": {"this_property": ["r²SCAN+rVV10 single point with band energies, 3 runs (12 atoms, 135 k-points): from 17 s (bands at 58 k-points) to 61 s (bands at 320 k-points) on 16 vCPUs (AMD EPYC), summing to 1.8 min.", "BoltzTraP2, band interpolation and Boltzmann transport, 2 runs (12 atoms): 3 s (5 bands, 58 irreducible k-points) and 3 s (6 bands, 168 irreducible k-points) on 4 vCPUs (Intel Xeon).", "Together these used 29 vCPU-minutes."]}}